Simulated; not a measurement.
{"material": "perovskite SrHfO₃, as a (001) film at 0% biaxial strain", "wanted": "its permittivity, soft modes and gap, as a capacitor's dielectric", "series": ["perovskite SrMO₃, as a (001) film at 0% biaxial strain: M changes", "perovskite SrHfO₃, as a (001) film under biaxial strain: the strain changes", "perovskite SrHfO₃, as a (hkl) film at 0% biaxial strain: the film's plane changes", "perovskite AHfO₃, as a (001) film at 0% biaxial strain: A changes"], "method": "Plane-wave PAW DFT in VASP 6.6.1 (a patched build, r10), at 0 K and without spin, in a neutral periodic cell, Sr₄Hf₄O₁₂. It has a cutoff of 600 eV, mostly the GW potentials, a correction for Pulay stress, and 16 k-points, moved a quarter of a step off Γ. The learned potential PET-MAD searched for distortions from 34 shaken starts, in 2 orientations, and PBEsol relaxed its lowest 2 minima and went on from the lowest. Each functional relaxed the atoms and the lattice itself, and went on downhill wherever a vibration at Γ was unstable, alone or with a strain, whose stiffness was taken from the learned potential. So only distortions with this cell's period were tried. The film is a bulk cell with no surfaces, which can stretch and shear out of its plane. Its strain is counted from the stress-free cell's lattice in the same functional, made cubic at its own volume, and is positive in tension. Force constants are by central differences: along all 57 directions in PBEsol, and along the soft and polar ones (10 in r²SCAN+rVV10 and 12 in the LDA) in the others, with PBEsol's between the rest. Optical permittivities and Born charges are by perturbation theory, which VASP doesn't have for meta-GGAs. So each permittivity that is labelled r²SCAN+rVV10 has that functional's structure and forces, but PBEsol's optical part and Born charges on that structure. For fields of 1 MV/cm, the atoms are relaxed at fixed strain under the field's forces on their zero-field Born charges, with the symmetry that the field leaves. Gaps are on a finer mesh through Γ. A hybrid's is for the r²SCAN+rVV10 structure, as PBEsol's gap there plus the hybrid's change from it on a coarse mesh. The dielectric-dependent hybrid is PBE0 with its share of exact exchange set to 1 over PBEsol's mean optical permittivity there.", "definitions": "Permittivities are relative and at fixed strain, for one domain with classical ions at 0 K, and have no part from moving walls, hopping defects or carriers. a, b and c are the conventional axes of the ideal perovskite structure, as this cell deforms them. Where it shears them, values along a, b and c are along the three perpendicular directions that lie nearest to them. A mean is a third of the trace. A numerical range is for every force constant being 0.1 eV/Å² stiffer or softer, and a permittivity is given as over a value where a direction that carries a dipole is too flat to resolve. The permittivity between two fields is the change in electric displacement over the change in field, each applied to the relaxed cell. An axis's soft mode is the lowest transverse vibration that gives at least a tenth of the ions' permittivity along it, or else the one that gives most. Where several give about a tenth, a slight change in the forces can change which that is. Even with no strain, a film's plane can split equal vibrations, and so their share. Vibrations within 5 per cm of each other count as one. A negative frequency is an imaginary one. A polar distortion is one that allows a polarisation which the ions on their ideal sites wouldn't, and may be only a dopant's off-centring. Shifts are from the nearest ideal sites, less the anions' mean shift. Their polarisation has no part from the electrons, and includes that of the atoms that move around a dopant or vacancy, which isn't ferroelectricity. Space groups hold within 0.012 Å, and coordinations are Hoppe's effective ones. A cell's framework is the bonds of the cations on Hf's sites, up to 1.3 times each one's mean length. The cell counts as its phase while it keeps most of the ideal framework's bonds, gains few others, and keeps roughly its shape, so it may be tilted, distorted, or rebuilt around a dopant.", "known_errors": ["Against measurements, where the first method is judged by marks that were set beforehand. In these checks alone, a cell with any polar distortion counts as having a 1/ε of 0, since none of the measured crystals is ferroelectric.", "1/ε of zirconates, hafnates, scandates and like perovskites at room temperature, in r²SCAN+rVV10, PBEsol and the LDA: 22 values are off by a mean 10%, 13% and 11%, or with signs −2.5%, −8% and −2.3% (mark 20%). That passes.", "1/ε between undoped oxides or their axes, in r²SCAN+rVV10, PBEsol and the LDA: 20 changes are off by 23%, 24% and 26% of their mean size (mark 50%); the sign is right in 20, 20 and 20 of 20 (mark 80%). That passes. Scored again afterwards, with each polar cell's own permittivity: 20 changes are off by 24%, 26% and 26% of their mean size; the sign is right in 20, 19 and 20 of 20.", "Anatase's soft mode under strain, with no measurement on strained rutile, in r²SCAN+rVV10, PBEsol and the LDA: 3 changes are off by 113%, 121% and 62% of their mean size (mark 50%); the sign is right in 3, 3 and 3 of 3 (mark 100%). That misses.", "The permittivity in a field has no check against measurements for such oxides.", "Undoped oxides' soft modes at room temperature, in r²SCAN+rVV10, PBEsol and the LDA: 11 values are off by a mean 17%, 27% and 15%, or with signs −14%, −27% and −9% (mark 15%). That misses.", "Lattice constants from rutile to RuO₂, IrO₂ and SnO₂, in r²SCAN+rVV10, PBEsol and the LDA: 6 changes are off by 10%, 17% and 16% of their mean size (mark 20%); the sign is right in 6, 6 and 6 of 6 (mark 100%). That passes.", "Undoped oxides' lattice constants at room temperature, in r²SCAN+rVV10, PBEsol and the LDA: 12 values are off by a mean 0.2%, 0.3% and 1.2%, or with signs −0.2%, −0.3% and −1.2% (mark 0.5%). That passes.", "Undoped oxides' optical permittivity, which for the first method is PBEsol's on its structure, in r²SCAN+rVV10, PBEsol and the LDA: 7 values are off by a mean 15%, 16% and 15%, or with signs 15%, 16% and 15% (mark 10%). That misses.", "Undoped oxides' gaps, mostly optical ones, in HSE06, the dielectric-dependent hybrid, r²SCAN+rVV10, PBEsol and the LDA: 18 values are off by a mean 8%, 6%, 29%, 42% and 40%, or with signs −2.6%, 3.0%, −29%, −42% and −40% (mark 10%); 11 changes are off by 38%, 20%, 38%, 48% and 43% of their mean size (mark 50%); the sign is right in 10, 11, 10, 9 and 10 of 11 (mark 80%). That passes.", "A ferroelectric cell's permittivity is that of one frozen domain. So a dopant or strain that makes it more polar can lower it here, and yet raise it at room temperature, by bringing the Curie point nearer. No such permittivity has a check against measurements.", "A finer k-mesh moved a soft mode's force constant by up to 0.1 eV/Å² in rutile, anatase and SrTiO₃, which is about 3% of a permittivity of 100, and 30% of one of 1,000. Equivalent axes can differ by as much. Four cases were repeated whole on finer meshes, which moved their gaps by under 1%.", "In the first 63 repeats in Quantum ESPRESSO, with other potentials, PBEsol's 1/ε differed by a median 3%. Soft crystals differed more: KTaO₃'s permittivity was about 330 here and 2,500 there, and BaO's 109 and 75.", "The learned potential slightly favours polar forms. Of the first 135 cells that were searched again from another seed, two ended lower, by 1 and 4 meV per formula unit. "], "static_permittivity_normal_to_the_film": {"r²SCAN+rVV10": 27.2, "PBEsol": 29.3, "LDA": 27.2}, "static_permittivity_along_a_b_c": {"r²SCAN+rVV10": [27.1, 28.6, 27.2], "PBEsol": [29.1, 32.0, 29.3], "LDA": [27.1, 30.1, 27.3]}, "mean_static_permittivity": {"r²SCAN+rVV10": 27.6, "PBEsol": 30.2, "LDA": 28.1}, "principal_static_permittivities": {"r²SCAN+rVV10": [25.3, 28.6, 29.0], "PBEsol": [27.6, 30.9, 32.0], "LDA": [26.0, 28.3, 30.1]}, "optical_permittivity_along_a_b_c": {"PBEsol on the r²SCAN+rVV10 structure": [4.44, 4.42, 4.44], "PBEsol": [4.45, 4.42, 4.45], "LDA": [4.47, 4.44, 4.47]}, "normal to the film": {"static_permittivity's_numerical_range": {"r²SCAN+rVV10": [26.7, 27.8], "PBEsol": [28.7, 30.0], "LDA": [26.7, 27.8]}, "permittivity_between_fields_of_±1_MV_per_cm": {"r²SCAN+rVV10": 27.3, "PBEsol": 29.3, "LDA": 27.3}, "polarisation_gained_in_each_field_uC_per_cm2": {"r²SCAN+rVV10": [2.33, 2.33], "PBEsol": [2.51, 2.51], "LDA": [2.33, 2.33]}, "energy_stored_in_each_field_J_per_cm3": {"r²SCAN+rVV10": [1.17, 1.17], "PBEsol": [1.25, 1.25], "LDA": [1.17, 1.17]}}, "soft_mode_along_a_b_c_per_cm": {"r²SCAN+rVV10": [135, 131, 135], "PBEsol": [132, 123, 132], "LDA": [141, 129, 141]}, "its_share_of_the_ions'_permittivity": {"PBEsol": [0.11, 0.25, 0.11]}, "the_cell's_lowest_and_highest_optical_vibration_per_cm": {"PBEsol": [85, 809]}, "gap_eV": {"r²SCAN+rVV10": 4.77, "PBEsol": 4.18, "LDA": 4.13, "HSE06": 5.85, "dielectric-dependent hybrid": 6.38}, "dielectric-dependent_hybrid's_share_of_exact_exchange": 0.225, "space_group": {"r²SCAN+rVV10": "Pnma", "PBEsol": "Pnma", "LDA": "Pnma"}, "a_b_c_A": {"r²SCAN+rVV10": [4.075, 4.075, 4.077], "PBEsol": [4.071, 4.071, 4.074], "LDA": [4.037, 4.037, 4.039]}, "angles_deg": {"r²SCAN+rVV10": [90.0, 90.3, 90.0], "PBEsol": [90.0, 90.4, 90.0], "LDA": [90.0, 90.5, 90.0]}, "volume_per_formula_unit_A3": {"r²SCAN+rVV10": 67.71, "PBEsol": 67.52, "LDA": 65.82}, "mean_polar_shift_of_Hf_along_a_b_c_A": {"r²SCAN+rVV10": [0.0, 0.0, 0.0], "PBEsol": [0.0, 0.0, 0.0], "LDA": [0.0, 0.0, 0.0]}, "mean_angle_at_the_anions_that_join_octahedra_deg": {"r²SCAN+rVV10": 157.5, "PBEsol": 156.5, "LDA": 155.6}, "as_a_film": {"normal_along_a_b_c": [0.0, 0.0, 1.0], "mean_stress_in_the_plane_GPa": {"r²SCAN+rVV10": 0.1, "PBEsol": 0.1, "LDA": 0.1}, "energy_over_the_stress-free_cell_meV_per_formula_unit": {"r²SCAN+rVV10": 0.1, "PBEsol": 0.0, "LDA": 0.1}}, "what_explains_them_in_r²SCAN+rVV10": {"by_element": {"Sr": {"mean_bond_A": 2.688, "shortest_bond_A": 2.519, "coordination": 8.2, "largest_shift_A": 0.16, "mean_PBEsol_born_charge_along_a_b_c_e": [2.53, 2.48, 2.53]}, "Hf": {"mean_bond_A": 2.078, "shortest_bond_A": 2.077, "coordination": 6.0, "largest_shift_A": 0.0, "mean_PBEsol_born_charge_along_a_b_c_e": [5.72, 5.72, 5.71]}, "O": {"largest_shift_A": 0.41, "mean_PBEsol_born_charge_along_a_b_c_e": [-2.75, -2.73, -2.75]}}, "framework's_bonds": {"ideal": 24, "lost": 0, "new": 0}, "valence_edge": {"over_the_mean_potential_at_the_oxygen_cores_eV": 121.5, "elements'_shares": {"O": 0.93}}, "conduction_edge": {"over_the_mean_potential_at_the_oxygen_cores_eV": 126.27, "elements'_shares": {"Hf": 0.83, "Sr": 0.11, "O": 0.06}}}, "changes": {"from": "perovskite SrHfO₃, stress-free", "1000 over the mean static permittivity": {"r²SCAN+rVV10": -0.2, "PBEsol": -0.1, "LDA": -0.5, "methods_agree_on_the_sign": "too close to tell"}, "the gap, in eV": {"r²SCAN+rVV10": -0.01, "PBEsol": 0.0, "LDA": -0.01, "HSE06": -0.01, "dielectric-dependent hybrid": -0.01, "methods_agree_on_the_sign": "too close to tell"}}, "r²SCAN+rVV10_structure": {"cell_A": [[4.056, 0.0, 4.077], [-4.094, 0.0, 4.077], [0.0, -8.151, 0.0]], "fractional_positions": {"Sr": "0.0056 0.9734 0.5000; 0.9944 0.0266 0.0000; 0.4944 0.4734 0.5000; 0.5056 0.5266 0.0000", "Hf": "0.0000 0.5000 0.7500; 0.0000 0.5000 0.2500; 0.5000 0.0000 0.7500; 0.5000 0.0000 0.2500", "O": "0.9305 0.5152 0.5000; 0.0695 0.4848 0.0000; 0.2166 0.2167 0.7134; 0.5695 0.0149 0.5000; 0.2166 0.2167 0.2866; 0.4305 0.9851 0.0000; 0.2834 0.7167 0.7135; 0.2834 0.7167 0.2865; 0.7166 0.2833 0.7865; 0.7834 0.7833 0.7866; 0.7166 0.2833 0.2135; 0.7834 0.7833 0.2134"}}, "run_times": ["a search with the learned potential PET-MAD, 2 runs (20 atoms): 61 to 103 s each on 16 vCPUs (AMD EPYC).", "PBEsol relaxation in VASP, 5 runs (20 atoms): 121 to 221 s each on 16 vCPUs (AMD EPYC, Intel Xeon).", "PBEsol forces on displaced atoms in VASP, 5 runs (20 atoms): 451 to 791 s each on 16 vCPUs (AMD EPYC, Intel Xeon).", "r²SCAN+rVV10 relaxation in VASP, 2 runs (20 atoms): 662 to 967 s each on 16 vCPUs (AMD EPYC).", "PBEsol permittivity and Born charges by perturbation theory in VASP, 3 runs (20 atoms): 544 to 744 s each on 16 vCPUs (AMD EPYC, Intel Xeon).", "r²SCAN+rVV10 forces on displaced atoms in VASP, 5 runs (20 atoms): 466 to 899 s each on 16 vCPUs (AMD EPYC).", "r²SCAN+rVV10 relaxation under constant forces in VASP (20 atoms): 910 s on 16 vCPUs (AMD EPYC).", "r²SCAN+rVV10 levels on a fine mesh in VASP (20 atoms): 402 s on 16 vCPUs (AMD EPYC).", "PBEsol relaxation under constant forces in VASP (20 atoms): 147 s on 16 vCPUs (Intel Xeon).", "PBEsol levels on a fine mesh in VASP, 3 runs (20 atoms): 147 to 229 s each on 16 vCPUs (AMD EPYC, Intel Xeon).", "LDA relaxation in VASP, 2 runs (20 atoms): 239 to 301 s each on 16 vCPUs (AMD EPYC).", "LDA forces on displaced atoms in VASP, 6 runs (20 atoms): 107 to 584 s each on 16 vCPUs (AMD EPYC, Intel Xeon).", "LDA permittivity and Born charges by perturbation theory in VASP (20 atoms): 584 s on 16 vCPUs (AMD EPYC).", "LDA relaxation under constant forces in VASP (20 atoms): 219 s on 16 vCPUs (AMD EPYC).", "LDA levels on a fine mesh in VASP (20 atoms): 198 s on 16 vCPUs (AMD EPYC).", "HSE06 single point in VASP, 2 runs (20 atoms): 498 to 683 s each on 32 vCPUs (AMD EPYC, Intel Xeon).", "dielectric-dependent hybrid single point in VASP (20 atoms): 506 s on 32 vCPUs (AMD EPYC)."]}